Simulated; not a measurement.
{"formula": "Li2PdI6", "space_group": "P-31m", "property": "electric field gradients and quadrupole couplings", "method": {"name": "r²SCAN+rVV10", "program": "dft", "known_error": "In our tests on 74 crystals, 83 quadrupole couplings of various elements lay typically 10% from the measured ones, and within 25% four times in five, though small ones can be far off."}, "notes": ["The gradients are for atoms at rest. Vzz is the tensor's principal value of largest size. A coupling is the size of eQVzz/h, for the isotope's tabulated quadrupole moment Q (Stone, IAEA, INDC(NDS)-0833, 2021).", "Spin–orbit coupling is left out, which can move the gradients at and beside I. In our tests it moved some heavy elements' by next to nothing, and Bi's in Bi₂Se₃ by over half.", "The remaining notes are on the crystal's structure and ground state.", "With spin–orbit coupling a gap in r²SCAN+rVV10 is usually too narrow, so it needn't be nearer the real one than the gap without."], "caution": "The crystal's structure or ground state is in some doubt; see the notes after the results.", "structure": {"cell": {"a": 7.014, "c": 6.828}, "sites": [["Li", "2c", "1/3", "2/3", 0], ["Pd", "1a", 0, 0, 0], ["I", "6k", 0.3119, 0, 0.2336]], "relaxed_in": "r²SCAN+rVV10", "starting_structure": "a calculated one from the Alexandria database"}, "values": {"sites": {"Li": {"Vzz_1e21_V_per_m2": 0.005, "asymmetry": 0.0, "isotope": "7Li", "quadrupole_coupling_size_MHz": 0.005, "highest_NQR_line_MHz": 0.0025}, "Pd": {"Vzz_1e21_V_per_m2": null}, "I": {"Vzz_1e21_V_per_m2": 76.6, "asymmetry": 0.12, "Vzz_axis": "towards a neighbouring Pd", "isotope": "127I", "quadrupole_coupling_size_MHz": 1274, "highest_NQR_line_MHz": 381}}}, "ground_state": {"method": "r²SCAN+rVV10", "program": "dft", "energy_above_hull_meV_per_atom": 19, "magnetic_order": "none"}, "notes_on_the_results": {"notes": ["In 10²¹ V/m², Vzz comes out as +0.97 (asymmetry 0.00) at Pd. That isn't given as a value, since it's what is left of large parts that cancel, on which our codes have disagreed.", "Among the atoms of I, Vzz lies along 3 different directions.", "By Löwdin's projections, I's p orbital along the axis of Vzz holds 1.44 electrons, and the two across it 1.93 each on average. These counts move charge from anions to cations, so they compare only between sites with like neighbours, and to about 0.03 electron. In our tests such counts followed large changes of a gradient, but not always those of about 10%.", "The remaining notes are on the crystal's structure and ground state.", "In our tests on compounds of Rh, Ir, Pd, Pt or Au with oxygen or a halogen, so narrow a gap in r²SCAN+rVV10 was typically 45 to 65% narrower than HSE06's, which may itself be too wide."]}, "run_times": {"this_property": ["r²SCAN+rVV10 single point with electric field gradients (9 atoms, 150 k-points): 23 s on 4 vCPUs (Intel Xeon).", "r²SCAN+rVV10 single point (9 atoms, 150 k-points): 33 s on 4 vCPUs (Intel Xeon).", "Together these used 3.7 vCPU-minutes."]}}